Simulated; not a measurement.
{"formula": "C32H26CuN8O10", "space_group": "P-1", "property": "electric field gradients and quadrupole couplings", "method": {"name": "r²SCAN+rVV10", "program": "dft", "known_error": "In our tests on 74 crystals, none a known magnet or with a U, 83 quadrupole couplings lay typically 10% from the measured ones, but small ones can be far off, and in four salts with nearly degenerate d orbitals Fe's Mössbauer splittings were mostly 1.6 to 3 times too large."}, "notes": ["The gradients are for atoms at rest. Vzz is the tensor's principal value of largest size. A coupling is the size of eQVzz/h, for the isotope's tabulated quadrupole moment Q (Stone, IAEA, INDC(NDS)-0833, 2021). A site's number counts its element's sites in the structure's order.", "The gradients are those of the magnetic state, whose order, uneven filling of the orbitals or slight distortion can give a site a gradient or an asymmetry that the structure's symmetry forbids. Where it makes a site's atoms differ, the largest is given. An NQR line leaves out the hyperfine field of that order, which would split it.", "Our tests had no ²H, and no ¹⁴N in a molecule. Where water or a CH₃, NH₃ or NH₄ group turns, a measured coupling is an average, and can be far smaller.", "The remaining notes are on the crystal's structure and ground state.", "r²SCAN binds monovalent Cu in oxides too weakly against divalent Cu and the metal, by about 0.1 eV for each Cu atom in our test against measurement. So it makes Cu₂O unstable against CuO and Cu, though the real one is stable.", "Without a U, the gap in r²SCAN+rVV10 of a compound with moments on an open d shell can be several times too narrow.", "r²SCAN+rVV10 can choose the wrong magnetic order, or give one to a crystal that really has none."], "caution": "Some of these results are doubtful; see the notes after them.", "structure": {"cell": {"a": 7.876, "b": 10.017, "c": 11.179, "alpha": 107.95, "beta": 107.53, "gamma": 101.92}, "sites": [["Cu", "1a", 0, 0, 0], ["C", "2i", 0.0258, 0.7416, 0.7874], ["C", "2i", 0.0847, 0.1425, 0.8221], ["C", "2i", 0.1374, 0.6608, 0.4648], ["C", "2i", 0.2192, 0.3068, 0.0304], ["C", "2i", 0.234, 0.3805, 0.9473], ["C", "2i", 0.2926, 0.1848, 0.5598], ["C", "2i", 0.258, 0.8193, 0.5362], ["C", "2i", 0.2936, 0.8664, 0.9593], ["C", "2i", 0.3181, 0.7465, 0.8755], ["C", "2i", 0.3131, 0.0551, 0.5713], ["C", "2i", 0.367, 0.8235, 0.2622], ["C", "2i", 0.421, 0.1714, 0.3049], ["C", "2i", 0.4482, 0.3126, 0.6407], ["C", "2i", 0.3846, 0.692, 0.2721], ["C", "2i", 0.44, 0.891, 0.6318], ["C", "2i", 0.4782, 0.0462, 0.6568], ["O", "2i", -0.0307, 0.6303, 0.3884], ["O", "2i", 0.1786, 0.9172, 0.4998], ["O", "2i", 0.2122, 0.5651, 0.4848], ["O", "2i", 0.2649, 0.087, 0.2184], ["O", "2i", 0.466, 0.3156, 0.3433], ["N", "2i", 0.1106, 0.8619, 0.9035], ["N", "2i", 0.1247, 0.1582, 0.9506], ["N", "2i", 0.1476, 0.6698, 0.7675], ["N", "2i", 0.1484, 0.2743, 0.8163], ["H", "2i", -0.006, 0.9601, 0.2662], ["H", "2i", 0.1114, 0.5658, 0.6921], ["H", "2i", 0.1178, 0.2946, 0.7286], ["H", "2i", 0.1198, 0.2961, 0.282], ["H", "2i", 0.1626, 0.188, 0.4935], ["H", "2i", 0.2715, 0.3484, 0.1403], ["H", "2i", 0.2379, 0.8265, 0.1947], ["H", "2i", 0.2967, 0.4962, 0.9697], ["H", "2i", 0.2647, 0.5907, 0.2121], ["H", "2i", 0.393, 0.9539, 0.0548], ["H", "2i", 0.4399, 0.4172, 0.6348], ["H", "2i", 0.4396, 0.7109, 0.8832], ["H", "2i", 0.3941, 0.6288, 0.579]], "relaxed_in": "r²SCAN+rVV10", "starting_structure": "a measured one from the Crystallography Open Database"}, "values": {"sites": {"Cu": {"Vzz_1e21_V_per_m2": -9.45, "asymmetry": 0.06, "Vzz_axis": "at 89° to its shortest bond (to N)", "isotope": "63Cu", "quadrupole_coupling_size_MHz": 50.3, "highest_NQR_line_MHz": 25.1}, "C1": {"Vzz_1e21_V_per_m2": -2.0, "asymmetry": 0.03}, "C2": {"Vzz_1e21_V_per_m2": -1.87, "asymmetry": 0.08}, "C3": {"Vzz_1e21_V_per_m2": 3.18, "asymmetry": 0.07}, "C4": {"Vzz_1e21_V_per_m2": -2.05, "asymmetry": 0.08}, "C5": {"Vzz_1e21_V_per_m2": -2.24, "asymmetry": 0.46}, "C6": {"Vzz_1e21_V_per_m2": 2.31, "asymmetry": 0.3}, "C7": {"Vzz_1e21_V_per_m2": -3.28, "asymmetry": 0.66}, "C8": {"Vzz_1e21_V_per_m2": -2.13, "asymmetry": 0.04}, "C9": {"Vzz_1e21_V_per_m2": -2.23, "asymmetry": 0.48}, "C10": {"Vzz_1e21_V_per_m2": -3.72, "asymmetry": 0.62}, "C11": {"Vzz_1e21_V_per_m2": 2.91, "asymmetry": 0.3}, "C12": {"Vzz_1e21_V_per_m2": 3.3, "asymmetry": 0.6}, "C13": {"Vzz_1e21_V_per_m2": 2.95, "asymmetry": 0.06}, "C14": {"Vzz_1e21_V_per_m2": 2.69, "asymmetry": 0.11}, "C15": {"Vzz_1e21_V_per_m2": 1.33, "asymmetry": 0.33}, "C16": {"Vzz_1e21_V_per_m2": 2.06, "asymmetry": 0.54}, "O1": {"Vzz_1e21_V_per_m2": -12.4, "asymmetry": 0.57, "isotope": "17O", "quadrupole_coupling_size_MHz": 7.67, "highest_NQR_line_MHz": 2.18}, "O2": {"Vzz_1e21_V_per_m2": 14.1, "asymmetry": 0.27, "isotope": "17O", "quadrupole_coupling_size_MHz": 8.7, "highest_NQR_line_MHz": 2.57}, "O3": {"Vzz_1e21_V_per_m2": -10.5, "asymmetry": 0.91, "isotope": "17O", "quadrupole_coupling_size_MHz": 6.49, "highest_NQR_line_MHz": 1.74}, "O4": {"Vzz_1e21_V_per_m2": -15.1, "asymmetry": 0.21, "isotope": "17O", "quadrupole_coupling_size_MHz": 9.36, "highest_NQR_line_MHz": 2.78}, "O5": {"Vzz_1e21_V_per_m2": 11.5, "asymmetry": 0.06, "isotope": "17O", "quadrupole_coupling_size_MHz": 7.12, "highest_NQR_line_MHz": 2.14}, "N1": {"Vzz_1e21_V_per_m2": -4.51, "asymmetry": 0.58, "isotope": "14N", "quadrupole_coupling_size_MHz": 2.23, "highest_NQR_line_MHz": 2.0}, "N2": {"Vzz_1e21_V_per_m2": -4.7, "asymmetry": 0.54, "isotope": "14N", "quadrupole_coupling_size_MHz": 2.32, "highest_NQR_line_MHz": 2.06}, "N3": {"Vzz_1e21_V_per_m2": -3.12, "asymmetry": 0.91, "isotope": "14N", "quadrupole_coupling_size_MHz": 1.54, "highest_NQR_line_MHz": 1.51}, "N4": {"Vzz_1e21_V_per_m2": -3.36, "asymmetry": 0.81, "isotope": "14N", "quadrupole_coupling_size_MHz": 1.66, "highest_NQR_line_MHz": 1.58}, "H1": {"Vzz_1e21_V_per_m2": 2.96, "asymmetry": 0.09, "isotope": "2H", "quadrupole_coupling_size_MHz": 0.205, "highest_NQR_line_MHz": 0.158}, "H2": {"Vzz_1e21_V_per_m2": 2.63, "asymmetry": 0.17, "isotope": "2H", "quadrupole_coupling_size_MHz": 0.182, "highest_NQR_line_MHz": 0.144}, "H3": {"Vzz_1e21_V_per_m2": 2.71, "asymmetry": 0.16, "isotope": "2H", "quadrupole_coupling_size_MHz": 0.187, "highest_NQR_line_MHz": 0.148}, "H4": {"Vzz_1e21_V_per_m2": 2.85, "asymmetry": 0.07, "isotope": "2H", "quadrupole_coupling_size_MHz": 0.197, "highest_NQR_line_MHz": 0.151}, "H5": {"Vzz_1e21_V_per_m2": 2.92, "asymmetry": 0.06, "isotope": "2H", "quadrupole_coupling_size_MHz": 0.202, "highest_NQR_line_MHz": 0.154}, "H6": {"Vzz_1e21_V_per_m2": 2.93, "asymmetry": 0.09, "isotope": "2H", "quadrupole_coupling_size_MHz": 0.202, "highest_NQR_line_MHz": 0.156}, "H7": {"Vzz_1e21_V_per_m2": 2.91, "asymmetry": 0.04, "isotope": "2H", "quadrupole_coupling_size_MHz": 0.201, "highest_NQR_line_MHz": 0.153}, "H8": {"Vzz_1e21_V_per_m2": 2.96, "asymmetry": 0.1, "isotope": "2H", "quadrupole_coupling_size_MHz": 0.205, "highest_NQR_line_MHz": 0.158}, "H9": {"Vzz_1e21_V_per_m2": 2.89, "asymmetry": 0.07, "isotope": "2H", "quadrupole_coupling_size_MHz": 0.2, "highest_NQR_line_MHz": 0.153}, "H10": {"Vzz_1e21_V_per_m2": 2.99, "asymmetry": 0.08, "isotope": "2H", "quadrupole_coupling_size_MHz": 0.207, "highest_NQR_line_MHz": 0.159}, "H11": {"Vzz_1e21_V_per_m2": 2.88, "asymmetry": 0.06, "isotope": "2H", "quadrupole_coupling_size_MHz": 0.199, "highest_NQR_line_MHz": 0.152}, "H12": {"Vzz_1e21_V_per_m2": 2.95, "asymmetry": 0.09, "isotope": "2H", "quadrupole_coupling_size_MHz": 0.204, "highest_NQR_line_MHz": 0.158}, "H13": {"Vzz_1e21_V_per_m2": 1.04, "asymmetry": 0.44, "isotope": "2H", "quadrupole_coupling_size_MHz": 0.072, "highest_NQR_line_MHz": 0.062}}}, "ground_state": {"method": "r²SCAN+rVV10", "program": "dft", "energy_above_hull_meV_per_atom": 222, "magnetic_order": "ferromagnetic", "kind_of_order_is_decided_in_this_method": false}, "notes_on_the_results": {"notes": ["By Löwdin's projections, Cu's d orbitals hold 9.31 electrons, and dxy + dx²−y² − (dxz + dyz)/2 − dz² is −0.59, with z along the axis of Vzz. These counts move charge from anions to cations, so they compare only between sites with like neighbours, and to about 0.03 electron. A positive imbalance makes Vzz more positive, but uneven p orbitals, which aren't counted, often outweigh it.", "Where the asymmetry is near 1, Vzz's sign and axis say little.", "The remaining notes are on the crystal's structure and ground state.", "Its volume ends 5% smaller than in the measured structure from which it began. The calculation leaves out thermal and zero-point expansion.", "The magnetic order is undecided, since the lowest states are too close to rank with confidence. The spins lie 7.9 Å or more apart and hardly couple, so they would be paramagnetic at all but the lowest temperatures."]}, "run_times": {"this_property": ["r²SCAN+rVV10 single point with electric field gradients (77 atoms, 72 k-points, spin-polarised): 4.0 min on 16 vCPUs (Intel Xeon).", "r²SCAN+rVV10 single point (77 atoms, 72 k-points, spin-polarised): 5.7 min on 16 vCPUs (Intel Xeon).", "Together these used 2.6 vCPU-hours."]}}